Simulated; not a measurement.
{"formula": "GeSi", "space_group": "F-43m", "property": "a dopant's or impurity's charge states, levels and formation energy", "of": {"defect": "interstitial Al"}, "series": ["Guests between the atoms in GeSi (F-43m)", "Al between the atoms in different crystals"], "results": {"r²SCAN": {"method": {"name": "r²SCAN supercell at one k-point, searched from several starting structures in PBEsol, with more supplied afterwards, corrected for its size, and set against HSE06's band edges, with the energies of the states that are stable or nearly so from a larger supercell of 128 atoms at four k-points", "program": "VASP 6.6.1 for the supercells and the alignment of the band edges, and our DFT code for the host's permittivities, gap in HSE06 and competing phases, with our own scripts for the search, the relaxations and the size correction", "known_error": "As it's run here, against 10 measured levels of interstitials (all in Si or Ge), this method was 0.08 eV off on average, or 7% of the gap (18% at worst), where guessing mid-gap is 27% off. Any that it didn't find in the gap (2) count as at its edge. That passed our mark. The tests of the method as it's run here weren't blind: the calculation, and our rules for which values count, were refined after results on those cases had been seen, though nothing was fitted to them. Formation energies were checked only for 8 interstitial 3d metals in Si, and were 0.43 eV (16%) from measured ones on average, and mostly too low.", "formation_energies": "They are VASP's, all lowered by 0.03 eV, which is our DFT code's difference from it on single points at a charge of +1, each with its own elements. That is because VASP's PAW files here are lighter."}, "values": {"host_band_gap_in_HSE06_eV": 1.09, "stable_charges": [1, 0, -1], "transition_levels": [{"charges": "+1/0", "rests_on": "a hydrogen-like model with r²SCAN's band mass", "above_valence_band_eV": 1.07, "below_conduction_band_eV": 0.02, "kind": "shallow donor"}, {"charges": "0/-1", "above_valence_band_eV": 1.07, "below_conduction_band_eV": 0.02}], "formation_energy_with_fermi_level_at_valence_band_top_eV": {"+3": 3.28, "+2": 2.62, "+1": 2.44, "0": 3.51, "-1": 4.58}, "formation_energy_with_fermi_level_in_mid_gap_eV": 2.99, "growth_for_these_energies": {"favours_the_defect": "most", "chemical_potentials_from_elements_at_0_K_eV": {"Al": 0.0}, "in_equilibrium_with": ["elemental Al"]}}, "bader_charges": {"method": "Bader's partition of r²SCAN's density in our DFT code, on VASP's structures and spins, in units of e. They are usually much smaller than formal charges.", "by_the_cell's_charge": {"+1": {"guest": 1.48, "nearest_neighbours": [{"element": "Ge", "count": 6, "mean_charge": -0.35, "in_the_perfect_crystal": -0.34}, {"element": "Si", "count": 4, "mean_charge": -0.06, "in_the_perfect_crystal": 0.34}]}, "−1": {"guest": 1.98, "nearest_neighbours": [{"element": "Ge", "count": 1, "mean_charge": -0.29, "in_the_perfect_crystal": -0.34}, {"element": "Si", "count": 4, "mean_charge": -0.2, "in_the_perfect_crystal": 0.34}]}}}, "second_code": {"method": "Our DFT code repeated the stable states in r²SCAN as single points on VASP's structures and spins, with its own PAW files and its own energies of the elements. It then searched each for a lower electronic state, with the spin free and the atoms held. The structures, the band edges, any change in a larger supercell and any hydrogen-like estimate are taken from the first calculation, so those aren't checked.", "levels_above_valence_band": {"(0/−1)": {"VASP_eV": 1.07, "dft_eV": 1.07, "difference_as_percent_of_the_gap": -0.1}}, "formation_energy_from_the_elements_in_mid_gap": {"VASP_eV": 3.02, "dft_eV": 2.99, "difference_as_percent": -1.0}, "search_by_charge": {"+1": "It found no state more than 0.05 eV lower.", "−1": "It found no state more than 0.05 eV lower."}}}, "HSE06": {"method": {"name": "HSE06 supercell at one k-point, with the atoms relaxed from where r²SCAN left them after a search in PBEsol, and from the structures that were supplied afterwards, and corrected for its size, with r²SCAN's changes of energy in a larger supercell of 128 atoms at four k-points", "program": "Our DFT code, after the semilocal runs in VASP 6.6.1, with our own scripts for the search, the relaxations and the size correction", "known_error": "As it's run here, against 9 measured levels of interstitials (all in Si or Ge), this method was 0.13 eV off on average, or 12% of the gap (28% at worst), where guessing mid-gap is 26% off. Any that it didn't find in the gap (2) count as at its edge. That missed our pass mark, since it lacked over a fifth of the levels. It gave no value for 1 more. The tests of the method as it's run here weren't blind: the calculation, and our rules for which values count, were refined after results on those cases had been seen, though nothing was fitted to them."}, "values": {"host_band_gap_eV": 1.09, "stable_charges": [1, -1], "further_charges_may_be_stable": true, "transition_levels": [{"charges": "+1/-1", "above_valence_band_eV": 1.06, "below_conduction_band_eV": 0.04}]}}, "DD-RSH-CAM": {"method": {"name": "DD-RSH-CAM supercell at one k-point, with the atoms relaxed from where r²SCAN left them after a search in PBEsol, and from the structures that were supplied afterwards, and corrected for its size, with r²SCAN's changes of energy in a larger supercell of 128 atoms at four k-points", "program": "Our DFT code, after the semilocal runs in VASP 6.6.1, with our own scripts for the search, the relaxations and the size correction", "known_error": "As it's run here, against 9 measured levels of interstitials (all in Si or Ge), this method was 0.23 eV off on average, or 20% of the gap (54% at worst), and mostly too high, where guessing mid-gap is 26% off. Any that it didn't find in the gap (2) count as at its edge. That missed our pass mark, since it lacked over a fifth of the levels. It gave no value for 1 more. The tests of the method as it's run here weren't blind: the calculation, and our rules for which values count, were refined after results on those cases had been seen, though nothing was fitted to them."}, "values": {"host_band_gap_eV": 1.01, "stable_charges": [1, 0], "transition_levels": [{"charges": "+1/0", "rests_on": "a hydrogen-like model with r²SCAN's band mass", "above_valence_band_eV": 0.99, "below_conduction_band_eV": 0.02, "kind": "shallow donor"}]}}}, "agreement": "The functionals r²SCAN, HSE06 and DD-RSH-CAM agree that this defect can turn positive (a donor level), but not on whether it can also turn negative (an acceptor level): in r²SCAN it is stable at a charge of +1, 0 and −1; in HSE06 at +1 and −1; in DD-RSH-CAM at +1 and 0. A level counts here however deep it is, and needn't dope the crystal. Further charges may be stable in HSE06. The one level that can be compared is (+1/0): r²SCAN and DD-RSH-CAM make it shallow by the same hydrogen-like model, and differ by under 1% of the gap. These results aren't independent: they share the structures that were supplied, the hybrids otherwise start from r²SCAN's structures and spins, or from each other's, and try no other charge, and r²SCAN takes HSE06's band edges.", "formation_energy_from_the_elements_in_mid_gap": {"about": "The guest comes from its element at 0 K, and any atom that it replaces returns to its own, so no compound limits their chemical potentials. The Fermi level is in the middle of HSE06's gap, and each method has its own lowest charge there. The elements have r²SCAN's structures and magnetic orders in each method, but for weak moments and moves worth under 0.05 eV, and any change that r²SCAN found in a larger supercell is added in each. Unless it's noted otherwise, the r²SCAN and rev-vdW-DF2 values are VASP's, shifted by our DFT code's difference from it on single points in r²SCAN. The HSE06 value comes from the same code and supercells as its levels, with no dispersion forces. The rev-vdW-DF2 value comes from single points in VASP on r²SCAN's structures and spins, at each charge within 0.5 eV of the lowest in r²SCAN. HSE06's and rev-vdW-DF2's formation energies haven't been checked against measurements.", "r²SCAN": {"program": "VASP, shifted towards our DFT code", "charge": 1, "energy_eV": 2.99}, "HSE06": {"program": "our DFT code", "charge": 1, "energy_eV": 2.99, "by_charge_with_fermi_level_at_valence_band_top_eV": {"+1": 2.44, "−1": 4.55}}, "rev-vdW-DF2": {"program": "VASP, shifted towards our DFT code", "charge": 1, "energy_eV": 2.7}, "agreement": {"on_the_sign": "they agree", "spread_eV": 0.29, "spread_as_percent_of_the_mean_size": 10}}, "explaining_quantities": {"about": "These are for the first supercell, and the charges that came out stable, except those whose energy is only an estimate. Each functional relaxes from the last one's structure, and stops once it's predicted to gain under 8 meV more (16 in r²SCAN, after its first step), so distances may be a few hundredths of an Å off its own minimum, or still the last one's. One k-point can split bonds that should be equal, by as much as 6% for a soft centre in a narrow gap, and so a splitting of that size doesn't show a real distortion. A guest's move off its site may be false too. Orbitals are Kohn–Sham ones at the supercell's one k-point, which misses the band edges, and count from that functional's own valence-band top with no correction for the cell's charge, so they aren't transition levels. The nearest atoms needn't all be bonded.", "host_band_edges_on_r²SCAN's_structure_with_the_mean_potentials_aligned": {"r²SCAN": {"valence_band_top_eV": 0.0, "conduction_band_bottom_eV": 0.78}, "HSE06": {"valence_band_top_eV": -0.21, "conduction_band_bottom_eV": 0.89}}, "host_static_permittivity_in_r²SCAN_principal_values": [13.0, 13.0, 13.0], "r²SCAN": {"moments_and_shares": "within VASP's atomic spheres", "by_charge": {"+1": {"no_atom_moved_in_this_functional": true, "nearest_atoms_Å": {"Si": [2.49, 2.49, 2.51, 2.51], "Ge": [2.81, 2.82, 2.83, 2.83, 2.83, 2.83]}, "largest_move_of_a_host_atom_Å": 0.1, "the_cell's_moment_μB": 0, "highest_filled_orbital": {"eV": 0.16, "percent_on_the_guest": 23}, "lowest_empty_orbital": {"eV": 1.07, "percent_on_the_guest": 4}}, "-1": {"nearest_atoms_Å": {"Si": [2.38, 2.39, 2.41, 2.57], "Ge": [2.57]}, "largest_move_of_a_host_atom_Å": 2.39, "the_cell's_moment_μB": 0, "highest_filled_orbital": {"eV": -0.05, "percent_on_the_guest": 2}, "lowest_empty_orbital": {"eV": 1.08, "percent_on_the_guest": 0}}}}, "HSE06": {"moments_and_shares": "Hirshfeld's and Voronoi's, in our DFT code", "by_charge": {"+2": {"is_settled": false, "nearest_atoms_Å": {"Si": [2.49, 2.51, 2.51, 2.52], "Ge": [2.81, 2.81, 2.81, 2.85, 2.85, 2.85]}, "largest_move_of_a_host_atom_Å": 0.13, "the_cell's_moment_μB": 1, "moment_on_the_guest_μB": 0.19, "highest_filled_orbital": {"eV": -0.01, "percent_on_the_guest": 19}, "lowest_empty_orbital": {"eV": 0.52, "percent_on_the_guest": 19}}, "+1": {"no_atom_moved_in_this_functional": true, "nearest_atoms_Å": {"Si": [2.49, 2.49, 2.51, 2.51], "Ge": [2.81, 2.82, 2.83, 2.83, 2.83, 2.83]}, "largest_move_of_a_host_atom_Å": 0.1, "the_cell's_moment_μB": 0, "highest_filled_orbital": {"eV": 0.22, "percent_on_the_guest": 19}, "lowest_empty_orbital": {"eV": 1.42, "percent_on_the_guest": 4}}, "-1": {"nearest_atoms_Å": {"Si": [2.38, 2.39, 2.41, 2.58], "Ge": [2.59]}, "largest_move_of_a_host_atom_Å": 2.39, "the_cell's_moment_μB": 0, "highest_filled_orbital": {"eV": -0.05, "percent_on_the_guest": 3}, "lowest_empty_orbital": {"eV": 1.46, "percent_on_the_guest": 3}}}}, "DD-RSH-CAM": {"moments_and_shares": "Hirshfeld's and Voronoi's, in our DFT code", "by_charge": {"+1": {"no_atom_moved_in_this_functional": true, "nearest_atoms_Å": {"Si": [2.49, 2.49, 2.51, 2.51], "Ge": [2.81, 2.82, 2.83, 2.83, 2.83, 2.83]}, "largest_move_of_a_host_atom_Å": 0.1, "the_cell's_moment_μB": 0, "highest_filled_orbital": {"eV": 0.14, "percent_on_the_guest": 18}, "lowest_empty_orbital": {"eV": 1.33, "percent_on_the_guest": 4}}}}}, "structure": {"host": {"relaxed_in": "r²SCAN", "relaxed_by": "our DFT code", "cell": {"a": 5.547}, "sites": [["Ge", "4a", 0, 0, 0], ["Si", "4c", 0.25, 0.25, 0.25]], "starting_structure": "a calculated one from the Materials Project"}, "defect_in_r²SCAN": {"supercell_vectors_Å": [[-8.32, 0.0, 8.32], [0.0, 8.32, 8.32], [-8.32, 8.32, 0.0]], "the_16_nearest_atoms_from_the_guest_by_charge_Å": {"+1": [["Si", 1.43, 1.44, -1.44], ["Si", -1.43, 1.44, 1.44], ["Si", -1.45, -1.44, -1.45], ["Si", 1.45, -1.44, 1.45], ["Ge", 0.0, 2.81, 0.0], ["Ge", -2.82, -0.01, 0.0], ["Ge", 2.83, -0.01, -0.01], ["Ge", 0.0, -0.01, -2.83], ["Ge", 0.0, -0.01, 2.83], ["Ge", 0.0, -2.83, -0.01], ["Si", 1.4, 4.17, 1.4], ["Si", -1.4, -4.17, 1.4], ["Si", -1.4, 4.17, -1.4], ["Si", -4.17, 1.4, -1.4], ["Si", 4.17, 1.39, 1.4], ["Si", 1.4, 1.4, 4.17]], "-1": [["Si", -1.29, 1.55, -1.26], ["Si", 1.53, -1.3, -1.29], ["Si", -1.32, -1.29, 1.54], ["Si", 2.38, 0.69, 0.68], ["Ge", 0.63, 0.69, 2.4], ["Ge", -2.65, 0.08, -2.61], ["Ge", 0.14, -2.7, -2.64], ["Ge", -2.68, -2.7, 0.17], ["Ge", 0.09, 2.89, -2.66], ["Ge", 2.9, 0.11, -2.65], ["Ge", 2.86, -2.69, 0.12], ["Ge", -2.69, 2.88, 0.13], ["Ge", 0.09, -2.68, 2.89], ["Ge", -2.67, 0.11, 2.94], ["Ge", 2.9, 2.93, 0.12], ["Ge", 0.05, 2.97, 2.96]]}}}, "notes": {"on all the methods": ["Charges from +3 to −1 were calculated, in a supercell of 54 atoms whose images lie 11.8 Å apart. There, at one mean-value k-point, away from Γ, VASP relaxed 51 defect structures with PBEsol, and then, with r²SCAN, the best at each charge that the defect held. A relaxation stops, often at its first step in the second functional, once it is predicted to gain under 4 meV more in the first or 8 meV in the second (16 after its first step), and that gain is counted. One that runs out of steps may have up to 50 meV left. The size correction (after Kumagai and Oba) uses a static permittivity of 13.0. Of the structures in PBEsol, 36 began from random places, at charges of +2, +1 and 0, and one of these came to no usable end. Where PBEsol left other forms near the best there, the lowest few were relaxed in r²SCAN too. That stage found no clearly lower state that is counted. After all that, one more structure was supplied, since other runs of ours suggested a lower state or a further stable charge. At −1 there was one that we had reached by relaxations, at this charge or others, from a starting structure with the guest in a host atom's place and that atom beside it. That one was relaxed in r²SCAN in the first supercell and, if it was sound there, in the larger one, which decides. That lowered r²SCAN's own state by 0.58 eV at −1. Each form that we had reached so was also tried in PBEsol at any nearby charge where it seemed promising, and only the best were supplied.", "But for what was supplied, only its likeliest places and some random ones were calculated, so a lower one may have been missed.", "A guest that takes a host atom's site, and leaves that atom between the others, can count as this defect too, but the search often misses such forms. The values aren't compared with those of the two as separate defects, which may cost less.", "Only the nearest neighbours are listed, so longer bonds may be left out.", "Every value leaves out spin–orbit coupling, which in r²SCAN narrows the host's gap by 0.06 eV (7%).", "The host was relaxed with its symmetry kept. On a coarser k-mesh that both codes took, VASP's gap with the supercell's PAW files differs from our DFT code's in HSE06 by +0.009 eV (+0.9%), and in DD-RSH-CAM by +0.058 eV (+5.8%). The conduction-band bottom is set by our DFT code's gap, so depths below it from VASP's cells would change by as much against VASP's own.", "DD-RSH-CAM's share of exact exchange comes from the electronic permittivity in r²SCAN, and wasn't made self-consistent. Fitted to the screening in the random-phase approximation on r²SCAN's bands, its inverse range is 1.22 Å⁻¹.", "The search can still miss a lower structure. In 91 settled defects of a random sample, twelve further random starting structures at each charge that they held lowered the least energy at some Fermi level by over 0.1 eV in 11, in r²SCAN's first supercell. The median of those falls was 0.4 eV (17% of the gap), and the largest 1.9 eV. Counting unstable charges too, 27 of 424 states fell by over 0.1 eV. This record's values include no such further random structures.", "To scale any error here, 0.1 eV is 9.1% of this crystal's gap in HSE06. The tests and other runs of ours that the methods' notes cite mostly used earlier builds of the programs."], "on r²SCAN": ["Aligned by the mean electrostatic potential, HSE06's valence-band top lies 0.21 eV below r²SCAN's, and its conduction-band bottom 0.11 eV above r²SCAN's, whose gap is 0.78 eV with the supercell's settings. Unless it is said below, a deep level stays put while those edges move, so its depth changes by that edge's shift.", "With r²SCAN, VASP also relaxed the states that are stable or nearly so in a larger supercell, of 128 atoms whose images lie 15.7 Å apart, and corrected them likewise. That changed their energies by 0.00 eV at +2, +0.03 eV at +1, +0.02 eV at 0 and +0.22 eV at −1. In that cell they and the perfect crystal were last relaxed with four k-points in place of one, which by itself changed their energies by up to 0.16 eV, except that a state with a trapped or a widely spread carrier kept one, and takes that change from a state without it. The results include those changes, while the structures are the first cell's. Any other charge takes the change of the nearest one that was repeated. Counting from the valence-band top, the first cell alone gave (+1/−1) at 0.98 eV. A still larger cell might move (0/−1) by up to as much again, either way.", "The level (+1/0) is shallow: no deeper state of its electron was found by a search that began in PBEsol, and a hydrogen-like model with a calculated band mass of 0.28 free-electron masses binds it by roughly 0.022 eV.", "At a charge of +1, it has 4 Si at 2.50 Å and 6 Ge at 2.82 Å. At a charge of −1, it has 4 Si at 2.38 to 2.57 Å and 1 Ge at 2.57 Å, and one Ge atom has moved 2.4 Å away from it, and two Ge have formed a bond of 2.42 Å.", "At a charge of +3 and +2, where it isn't stable, the last carriers may be the band's own, which only so small a cell holds near the defect. The size correction reaches 1.7 eV in the first supercell, so the energy at a charge of +3 is less sure. The level (0/−1) lies so near the conduction-band bottom that the charge −1 may not be stable.", "The chemical potentials rest on energies at 0 K in r²SCAN, by our DFT code, of the elements, the host and any competing phases, each relaxed within its symmetry and searched for lower magnetic states in small cells. Those phases were picked from lists of known and predicted crystals by earlier calculations and learned potentials' estimates, so one may have been missed. Unmeasured cells that seem to be only the host with a little of the guest weren't counted.", "At a charge of −1 it has in effect taken one Ge's site in the first supercell, so the atom without a site is the host's."], "on HSE06": ["Our DFT code then relaxed the perfect cell and six of the defect's structures in HSE06, on the same lattice. The perfect cell's atoms hardly moved. The valence-band top is the perfect cell's highest level, moved by HSE06's step from its k-point to the true top, and the gap of 1.1 eV is HSE06's by our DFT code.", "A carrier is widely spread in the hybrid. In so small a cell such a hole's exchange with itself and the size correction tend to make its level too deep, and it may really be shallow. The levels beside a charge of +2 aren't settled.", "A charge of +2 isn't counted, since its last carriers are probably the band's own, which only so small a cell holds near the defect.", "At each structure's end our DFT code searched for a lower electronic state, with the net spin free. The atoms were held in that search, so it can miss a state that is lower only once they have moved. For the states that count it found none more than 0.03 eV lower.", "Last, this hybrid relaxed the defect straight from each supplied structure. At −1 that gave the state that counts, whose gain on relaxing is from there.", "With r²SCAN, VASP also relaxed the states that are stable or nearly so in a larger supercell, of 128 atoms whose images lie 15.7 Å apart, and corrected them likewise. That changed their energies by 0.00 eV at +2, +0.03 eV at +1, +0.02 eV at 0 and +0.22 eV at −1. In that cell they and the perfect crystal were last relaxed with four k-points in place of one, which by itself changed their energies by up to 0.16 eV, except that a state with a trapped or a widely spread carrier kept one, and takes that change from a state without it. HSE06 wasn't run in that cell, and its energies at those charges are given the same changes. A still larger cell might move a level by up to as much again, either way. Any other charge takes the change of the nearest one that was repeated.", "As the Fermi level rises through the gap, the defect's charge seems to go from +2 to +1, then −1. (+2/+1) isn't settled, and came out 0.03 eV above the valence-band top and 1.07 eV below the conduction-band bottom. (+1/−1) lies 1.06 eV above the valence-band top and 0.04 eV below the conduction-band bottom. It takes more than one electron at once, but there the charge 0 lies 0.01 eV higher by a hydrogen-like estimate, so near that a negative U isn't shown.", "Counting from the valence-band top, the study from r²SCAN's energies, in the same gap, has (+1/0) shallow, about 0.022 eV from the conduction-band bottom by a hydrogen-like model; (0/−1) at 1.07 eV.", "At a charge of +2, with one unpaired electron, it has 4 Si at 2.51 Å and 6 Ge at 2.81 to 2.85 Å. At a charge of +1, it has 4 Si at 2.50 Å and 6 Ge at 2.82 Å. At a charge of −1, it has 4 Si at 2.38 to 2.58 Å and 1 Ge at 2.59 Å, and one Ge atom has moved 2.4 Å away from it, and two Ge have formed a bond of 2.42 Å.", "The defect's own relaxation in HSE06 gained 0.02 eV at +3, 0.01 eV at +2, 0.00 eV at +1, 0.00 eV at 0 and 0.01 eV at −1. At a charge of +2 a carrier has a wide orbital, which in so small a cell gains up to 0.11 eV too much by exchange with itself, so it may be bound that much less.", "That near the valence-band top, and at so high a charge, (+2/+1) may not lie in the gap at all, given the error of the correction for the cell's size.", "A charge of 0 came out stable in r²SCAN, and here its energy is only an estimate, so the level that skips it may be false.", "The level (+1/−1) lies so near the conduction-band bottom that the charge −1 may not be stable.", "At a charge of −1 it has in effect taken one Ge's site in the first supercell, so the atom without a site is the host's."], "on DD-RSH-CAM": ["Our DFT code then relaxed the perfect cell and six of the defect's structures in DD-RSH-CAM, on the same lattice. The perfect cell's atoms hardly moved. The valence-band top is the perfect cell's highest level, moved by DD-RSH-CAM's step from its k-point to the true top, and the gap of 1.0 eV is DD-RSH-CAM's by our DFT code. DD-RSH-CAM's share of exact exchange falls from 100% at short range to 8% at long range, which is the inverse of the crystal's electronic permittivity, and is half way between at 0.4 Å.", "At each structure's end our DFT code searched for a lower electronic state, with the net spin free. The atoms were held in that search, so it can miss a state that is lower only once they have moved. For the states that count it found none more than 0.03 eV lower.", "Last, this hybrid relaxed the defect straight from each supplied structure. At −1 that gave the state that counts, whose gain on relaxing is from there.", "With r²SCAN, VASP also relaxed the states that are stable or nearly so in a larger supercell, of 128 atoms whose images lie 15.7 Å apart, and corrected them likewise. That changed their energies by 0.00 eV at +2, +0.03 eV at +1, +0.02 eV at 0 and +0.22 eV at −1. In that cell they and the perfect crystal were last relaxed with four k-points in place of one, which by itself changed their energies by up to 0.16 eV, except that a state with a trapped or a widely spread carrier kept one, and takes that change from a state without it. DD-RSH-CAM wasn't run in that cell, and its energies at those charges are given the same changes. A still larger cell might move a level by up to as much again, either way. Any other charge takes the change of the nearest one that was repeated.", "As the Fermi level rises through the gap, the defect's charge goes from +1 to 0. (+1/0) is shallow: no deeper state of its electron was found, and a hydrogen-like model with a calculated band mass of 0.28 free-electron masses binds it by roughly 0.022 eV. No negative state was found to be stable in the gap (though the crossing (+1/−1) lies only 0.05 eV inside the conduction band).", "Counting from the valence-band top, the study from r²SCAN's energies, in HSE06's gap of 1.1 eV, has (+1/0) shallow, about 0.022 eV from the conduction-band bottom by a hydrogen-like model; (0/−1) at 1.07 eV. That puts (0/−1) 0.02 eV below HSE06's conduction-band bottom.", "At a charge of +1, it has 4 Si at 2.50 Å and 6 Ge at 2.82 Å.", "At a charge of −1 it can rearrange, but the best such structure that was found misses being stable by 0.11 eV where it comes nearest: it has 4 Si at 2.38 to 2.57 Å and 1 Ge at 2.58 Å, and one Ge atom has moved 2.4 Å away from it, and two Ge have formed a bond of 2.43 Å.", "The defect's own relaxation in DD-RSH-CAM gained 0.01 eV at +3, 0.01 eV at +2, 0.00 eV at +1, 0.00 eV at 0 and 0.01 eV at −1.", "A shallow level's depth isn't the hybrid's own, since the model takes the mass and permittivity that the study in r²SCAN used."]}, "run_times": ["HSE06 single point, with a search for lower states, in our DFT code (54 atoms): 113 s on 8 vCPUs (AMD EPYC).", "HSE06 relaxation, with a search for lower states, in our DFT code, 6 runs (54 to 55 atoms): 66 to 237 s each on 8 vCPUs (AMD EPYC, Intel Xeon).", "HSE06 band edges of the host in our DFT code (2 atoms): 5 s on 16 vCPUs (AMD EPYC).", "DD-RSH-CAM single point, with a search for lower states, in our DFT code (54 atoms): 104 s on 8 vCPUs (AMD EPYC).", "DD-RSH-CAM relaxation, with a search for lower states, in our DFT code, 6 runs (54 to 55 atoms): 64 to 298 s each on 8 vCPUs (AMD EPYC, Intel Xeon).", "DD-RSH-CAM band edges of the host in our DFT code (2 atoms): 7 s on 16 vCPUs (AMD EPYC).", "HSE06 relaxation, with a search for lower states, in our DFT code (55 atoms): 12 s on one H100.", "DD-RSH-CAM relaxation, with a search for lower states, in our DFT code (55 atoms): 16 s on one H100.", "HSE06 single point of a reference in our DFT code (1 atoms): 11 s on 8 vCPUs (AMD EPYC).", "r²SCAN single point, with a search for lower states, in our DFT code, 3 runs (54 to 55 atoms): 31 to 35 s each on 8 vCPUs (AMD EPYC).", "r²SCAN single point of a reference in our DFT code (1 atoms): 7 s on 8 vCPUs (Intel Xeon)."]}